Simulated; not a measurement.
{"formula": "Rb2HgPo", "space_group": "Fm-3m", "property": "Bader charges", "method": {"name": "r²SCAN+rVV10, with Bader's analysis of the density", "program": "our DFT code", "known_error": "In our tests on over 100 crystals, our DFT code's and VASP's mean charges of an element differed by 0.01 e in the median, and by about 0.3 e at most, in perchlorates, where our DFT code's match a calculation with all the electrons."}, "notes": ["A Bader charge is not an oxidation state: in a salt it's usually smaller, and in an alloy it also counts how the atoms share the space.", "Our own script averages the atoms' charges, and gives any maximum of the density on a bond between two like atoms of a non-metal or metalloid to those atoms.", "The values leave out spin–orbit coupling.", "The remaining notes are on the crystal's structure and ground state.", "Nearly all the compounds of Po from which the hull is built are copies of like elements' compounds, so a missing competing phase is likelier than usual.", "Without spin–orbit coupling, the gap in r²SCAN+rVV10 of a compound of Pb, Bi or Po can be far wider than the real one, as it is in PbTe and Bi₂Te₃.", "With spin–orbit coupling a gap in r²SCAN+rVV10 is usually too narrow, so it needn't be nearer the real one than the gap without."], "values": {"mean_charges_e": {"Rb": 0.74, "Hg": -0.22, "Po": -1.27}, "mean_basin_volumes_Å3": {"Rb": 29.0, "Hg": 42.6, "Po": 60.2}}, "structure": {"cell": {"a": 8.633}, "sites": [["Rb", "8c", 0.25, 0.25, 0.25], ["Hg", "4a", 0, 0, 0], ["Po", "4b", 0.5, 0.5, 0.5]], "relaxed_in": "r²SCAN+rVV10", "starting_structure": "a guess, made by putting other elements into another crystal's structure, with its cell estimated from like compounds, by learned potentials and a fit to DFT's volumes"}, "ground_state": {"method": "r²SCAN+rVV10", "program": "our DFT code", "energy_above_hull_meV_per_atom": 0, "magnetic_order": "none"}, "run_times": {"this_property": ["Our DFT code, r²SCAN+rVV10 single point with Bader charges (4 atoms, 6×6×6 k-mesh): 9 s on 4 vCPUs (Intel Xeon)."]}}